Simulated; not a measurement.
{"formula": "La4RhAu", "space_group": "P4/mcc", "property": "orbital make-up of the electronic states", "method": {"name": "r²SCAN, with Löwdin's projections of the states", "program": "our DFT code", "known_error": "In our tests on 61 crystals, our DFT code and VASP agreed within 0.05 eV on a centre and 1 point on a share nine times in ten, but another choice of orbitals often changes a share by 10 to 60% of itself, and typically moves a centre by 0.1 eV, or by 0.3 for an early metal's d and 0.7 for a metal's p."}, "notes": ["Our DFT code projects the states on free atoms' orbitals, made orthogonal by Löwdin's method, and our own script averages over energy, so counts and shares are approximate.", "A shell's centre is the mean energy of the middle 80% of its filled states, over all its element's atoms, and its marks are the means around their 10% and 90% points. Its count includes its share of the bonds, so a formally empty shell has one too.", "Energies are from the Fermi level, and states are counted down to −12 eV, or −17 for La 5d. A shell may have gaps between its marks, so its centre is a mean and needn't be a level. Weight in a distant band can pull a mark far out, and the centre too.", "Densities of states are of both spins, and are converged to about 5%, except beside narrow peaks and in dips. Those at the Fermi level are averaged over about 0.1 eV, so beside a steep edge they take in its tail.", "The rest of the states lies in shells that aren't named, such as most elements' outer s, or in no orbital, as between the atoms. Most metals' empty p shells aren't projected on, so their neighbours' counts and shares take in part of that weight.", "The d shell of La is wide enough to take in part of the neighbours' states, so its weight in the filled states and at the Fermi level can be too high.", "The f shell of La is empty in the free atom, so its count is mixed in from other states, and its weight in the filled states and at the Fermi level depends much on the projection.", "These states are calculated without spin–orbit coupling, which would split Au 5d."], "caution": "The crystal's structure or ground state is in some doubt; see the notes after the results.", "values": {"filled_shells": {"La 5d": {"electrons_per_atom": 2.2, "centre_eV": -1.38, "lower_mark_eV": -4.0, "upper_mark_eV": -0.2}, "La 4f": {"electrons_per_atom": 0.1, "centre_eV": -1.4, "lower_mark_eV": -3.8, "upper_mark_eV": -0.1}, "Rh 4d": {"electrons_per_atom": 8.3, "centre_eV": -2.44, "lower_mark_eV": -2.9, "upper_mark_eV": -1.5}, "Au 5d": {"electrons_per_atom": 9.6, "centre_eV": -4.9, "lower_mark_eV": -5.2, "upper_mark_eV": -4.3}}, "states_at_the_fermi_level_per_eV_per_atom": 0.91, "mean_states_per_eV_per_atom_in_ranges_from_the_fermi_level": {"−1.5 to 0 eV": 0.9, "−0.3 to 0 eV": 1.1, "0 to 0.3 eV": 0.88, "0 to 1.5 eV": 1.34}, "shares_at_the_fermi_level_percent": {"La 5d": 70, "La 4f": 7, "Rh 4d": 6, "Au 5d": 1, "the rest": 17}, "states_at_the_fermi_level_per_eV_per_atom_of_its_element": {"La 5d": 0.95, "La 4f": 0.091, "Rh 4d": 0.33, "Au 5d": 0.057}}, "structure": {"cell": {"a": 7.355, "c": 6.587}, "sites": [["La", "8m", 0.169, 0.3114, 0], ["Rh", "2a", 0, 0, 0.25], ["Au", "2c", 0.5, 0.5, 0.25]], "relaxed_in": "r²SCAN", "starting_structure": "a calculated one from the Alexandria database"}, "ground_state": {"method": "r²SCAN", "program": "our DFT code", "energy_above_hull_meV_per_atom": null, "magnetic_order": "antiferromagnetic"}, "notes_on_the_results": {"notes": ["Within 1.5 eV of the Fermi level the density of states, per eV and atom and averaged over about 0.1 eV, is highest (2.05) at +1.35 eV. Within 1.5 eV of the Fermi level it is lowest (0.53) at the lower end of that range.", "The remaining notes are on the crystal's structure and ground state.", "The spin density's absolute value adds up to 1.98 μB per formula unit, and the moments within atomic spheres, without their signs, to 0.08. Before it's relaxed, this state lies 9.5 meV per atom below the one without spin. DFT often gives a metal weak moments that the real one lacks, so this one's may not be real.", "A further run with spin–orbit coupling ended with markedly other moments than the ground state's, which may or may not be the coupling's doing.", "The energy above the hull has no value, since the competing phases weren't searched for spins that no one atom holds, which could lower them too. The crystal's state without spin lies at least 95 meV per atom above the hull, by our list of measured and predicted phases in the same method, and perhaps much more."]}, "run_times": {"this_property": ["Our DFT code, r²SCAN single point with density of states (12 atoms, 150 k-points, 810-point k-mesh for the density of states, spin-polarised): 18 min on 4 vCPUs (Intel Xeon).", "Our DFT code, r²SCAN single point with density of states (12 atoms, 150 k-points, 810-point k-mesh for the density of states, spin-polarised): 5.4 min on 16 vCPUs (Intel Xeon).", "Together these used 2.6 vCPU-hours."]}}